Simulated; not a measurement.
{"formula": "Ba2ZrF8", "space_group": "Pnma", "property": "effective masses", "method": {"name": "r²SCAN without spin–orbit coupling or phonons, as the bare bands' conductivity masses, averaged over each edge's carriers at 300 K", "program": "The DFT code and BoltzTraP2 26.3.1"}, "notes": ["A carrier's mass is the harmonic mean over directions.", "The distance to the next band is the least at one k-point, among the states within 0.1 eV of the edge.", "A density-of-states mass gives the effective density of states at 300 K, and can lie under the conductivity mass where a band isn't parabolic.", "Values are capped at 50 mₑ. A heavier mass is only rough, and the interpolation's noise can make it far too light.", "Coordinates of k are in the reciprocal axes of the conventional cell.", "The remaining notes are on the crystal's structure and ground state.", "The gap of a halide in r²SCAN is typically 25 to 35% too narrow, by our tests."], "caution": "Some of these results are doubtful; see the notes after them.", "values": {"electron_mass_mₑ": 18, "electron_masses_by_direction_mₑ": {"along b": 6.4, "along a": "over 50", "along c": "over 50"}, "electron_density_of_states_mass_mₑ": 16, "effective_density_of_conduction_states_at_300_K_per_cm3": 1.5e+21, "conduction_bottom_at": "near k = (0, 0, 0.22)", "distance_to_the_next_conduction_band_eV": 0.0, "hole_mass_mₑ": 40, "hole_masses_by_direction_mₑ": {"along c": 31, "along b": 34, "along a": "over 50"}, "hole_density_of_states_mass_mₑ": 28, "effective_density_of_valence_states_at_300_K_per_cm3": 3.7e+21, "valence_top_at": "near k = (0, 0, 0.22)", "distance_to_the_next_valence_band_eV": 0.0}, "structure": {"cell": {"a": 9.696, "b": 5.609, "c": 11.921}, "sites": [["Ba", "4c", 0.0547, 0.25, 0.1604], ["Ba", "4c", 0.1389, 0.25, 0.5585], ["Zr", "4c", 0.2574, 0.25, 0.8586], ["F", "4c", 0.3524, 0.25, 0.0254], ["F", "4c", 0.3649, 0.25, 0.692], ["F", "8d", 0.0923, 0.0115, 0.363], ["F", "8d", 0.1428, 0.0153, 0.9621], ["F", "8d", 0.1575, 0.0103, 0.7539]], "relaxed_in": "r²SCAN", "starting_structure": "a calculated one from the Materials Project"}, "ground_state": {"method": "r²SCAN", "program": "dft", "energy_above_hull_meV_per_atom": 0, "magnetic_order": "none"}, "notes_on_the_results": {"notes": ["Electrons, whose edge lies at a point near k = (0, 0, 0.22): 6.42 mₑ along b, 96 along a and 230 along c, with a harmonic mean of 17.6. Their density-of-states mass, with all bands and valleys, is 15.5 mₑ. At the edge's own wavevector, the next band lies 0.01 eV higher. Among the states within 0.1 eV of the edge, that vertical distance falls to zero.", "Holes, whose edge lies at a point near k = (0, 0, 0.22): 30.7 mₑ along c, 34.3 along b and 76 along a, with a harmonic mean of 40.1. Their density-of-states mass, with all bands and valleys, is 28.1 mₑ. At the edge's own wavevector, the next band lies 0.01 eV lower. Among the states within 0.1 eV of the edge, that vertical distance falls to zero.", "A check of the slopes at some points suggests that the interpolation makes the holes about 9% too heavy."], "on_the_method": {"known_error": "We have no test on bands as narrow as its electrons' and holes', whose masses depend strongly on the functional, and whose real carriers often hop as small polarons."}}, "run_times": {"this_property": ["r²SCAN single point with band energies, 5 runs (44 atoms, 16 k-points): from 12 s (bands at 24 k-points) to 1.8 min (bands at 320 k-points) on 16 vCPUs (AMD EPYC), summing to 4.8 min.", "r²SCAN single point with band energies (44 atoms, 16 k-points, bands at 1 k-point): 23 s on 4 vCPUs (AMD EPYC).", "BoltzTraP2, band interpolation and Boltzmann transport (44 atoms, 26 bands, 111 irreducible k-points): 6 s on 4 vCPUs (Intel Xeon).", "Together these used 79 vCPU-minutes."]}}